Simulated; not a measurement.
{"formula": "NiZr2Te4", "space_group": "Cm", "property": "electric field gradients and quadrupole couplings", "method": {"name": "r²SCAN+rVV10", "program": "our DFT code", "known_error": "In our tests on 74 crystals, 83 quadrupole couplings of various elements lay typically 10% from the measured ones, and within 25% four times in five, though small ones can be far off."}, "notes": ["The gradients are for atoms at rest. Vzz is the tensor's principal value of largest size. A coupling is the size of eQVzz/h, for the isotope's tabulated quadrupole moment Q (Stone, IAEA, INDC(NDS)-0833, 2021). A site's number counts its element's sites in the structure's order.", "Spin–orbit coupling is left out, which can move the gradients at and beside Te. In our tests it moved some heavy elements' by next to nothing, and Bi's in Bi₂Se₃ by over half.", "The gradient at Ni is less sure than the known error says. In our repeats of gradients over 0.3 × 10²¹ V/m² that passed our other checks, our DFT code's and VASP's sizes differed by over a quarter at 17 of 48 sites of Ni and 12 of 44 of Ir, against 4% of all others."], "structure": {"cell": {"a": 14.677, "b": 4.05, "c": 6.944, "beta": 118.05}, "sites": [["Ni", "2a", 0, 0, 0], ["Zr", "2a", 0.1682, 0, 0.4902], ["Zr", "2a", 0.6539, 0, 0.9983], ["Te", "2a", 0.0279, 0, 0.6788], ["Te", "2a", 0.2977, 0, 0.2898], ["Te", "2a", 0.524, 0, 0.2121], ["Te", "2a", 0.798, 0, 0.7998]], "relaxed_in": "r²SCAN+rVV10", "starting_structure": "a calculated one, made by putting other elements into a structure from the Materials Project or the Crystallography Open Database and relaxing it with the learned potential PET-OMat"}, "values": {"sites": {"Ni": {"Vzz_1e21_V_per_m2": -0.8, "asymmetry": 0.62, "Vzz_axis": "along b", "isotope": "61Ni", "quadrupole_coupling_size_MHz": 3.13, "highest_NQR_line_MHz": 1.66}, "Zr1": {"Vzz_1e21_V_per_m2": -3.3, "asymmetry": 0.52, "isotope": "91Zr", "quadrupole_coupling_size_MHz": 14.0, "highest_NQR_line_MHz": 4.02}, "Zr2": {"Vzz_1e21_V_per_m2": -1.8, "asymmetry": 0.71, "isotope": "91Zr", "quadrupole_coupling_size_MHz": 7.67, "highest_NQR_line_MHz": 2.13}, "Te1": {"Vzz_1e21_V_per_m2": 8.24, "asymmetry": 0.34}, "Te2": {"Vzz_1e21_V_per_m2": -3.35, "asymmetry": 0.68}, "Te3": {"Vzz_1e21_V_per_m2": -5.93, "asymmetry": 0.08}, "Te4": {"Vzz_1e21_V_per_m2": 8.0, "asymmetry": 0.33}}}, "ground_state": {"method": "r²SCAN+rVV10", "program": "our DFT code", "energy_above_hull_meV_per_atom": 26, "magnetic_order": "none"}, "notes_on_the_results": {"notes": ["By Löwdin's projections, Ni's d orbitals hold 8.99 electrons, and dxy + dx²−y² − (dxz + dyz)/2 − dz² is 0.00, with z along the axis of Vzz. These counts move charge from anions to cations, so they compare only between sites with like neighbours, and to about 0.03 electron. A positive imbalance makes Vzz more positive, but uneven p orbitals, which aren't counted, often outweigh it.", "At Zr1, Zr2, Te1, Te2, Te3 and Te4, a coarser mesh of k-points may change the gradient by up to a quarter, or by 0.04 × 10²¹ V/m² where it is small."]}, "run_times": {"this_property": ["Our DFT code, r²SCAN+rVV10 single point with electric field gradients, 2 runs (7 atoms): 33 s (1,125 k-points) and 50 s (2,304 k-points) on 16 vCPUs (AMD EPYC).", "Our DFT code, r²SCAN+rVV10 single point (7 atoms, 480 k-points): 28 s on 16 vCPUs (AMD EPYC).", "Together these used 30 vCPU-minutes."]}}